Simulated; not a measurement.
{"formula": "Y4GaSnN", "space_group": "Cmcm", "property": "Bader charges", "method": {"name": "r²SCAN, with Bader's analysis of the density", "program": "our DFT code", "known_error": "In our tests on over 100 crystals, our DFT code's and VASP's mean charges of an element differed by 0.01 e in the median, and by about 0.3 e at most, in perchlorates, where our DFT code's match a calculation with all the electrons."}, "notes": ["Sites are numbered by element in the order of the structure's list, and are given only where an element's atoms differ by 0.05 e or more.", "A Bader charge is not an oxidation state: in a salt it's usually smaller, and in an alloy it also counts how the atoms share the space.", "Our own script averages the atoms' charges, and gives any maximum of the density on a bond between two like atoms of a non-metal or metalloid to those atoms.", "Electrons between the atoms, as in an electride, count as an atom's unless the density has a maximum there.", "The values leave out spin–orbit coupling."], "caution": "The crystal's structure or ground state is in some doubt; see the notes after the results.", "structure": {"cell": {"a": 6.567, "b": 15.789, "c": 6.572}, "sites": [["Y", "4c", 0, 0.0797, 0.25], ["Y", "4c", 0, 0.4107, 0.25], ["Y", "8d", 0.25, 0.25, 0], ["Ga", "4c", 0, 0.885, 0.25], ["Sn", "4c", 0, 0.6079, 0.25], ["N", "4c", 0, 0.2526, 0.25]], "relaxed_in": "r²SCAN", "starting_structure": "a calculated one from the Alexandria database"}, "values": {"mean_charges_e": {"Y": 1.63, "Ga": -2.27, "Sn": -2.24, "N": -2.01}, "charges_of_unlike_sites_e": {"Y1": 1.65, "Y2": 1.66, "Y3": 1.6}, "mean_basin_volumes_Å3": {"Y": 17.2, "Ga": 41.0, "Sn": 45.0, "N": 15.4}}, "ground_state": {"method": "r²SCAN", "program": "our DFT code", "energy_above_hull_meV_per_atom": 54, "magnetic_order": "none"}, "notes_on_the_results": {"notes": ["The remaining notes are on the crystal's structure and ground state.", "The ground state's bands, in r²SCAN, touch or overlap only slightly, and that functional can close a real gap."]}, "run_times": {"this_property": ["Our DFT code, r²SCAN single point with Bader charges (14 atoms, 288 k-points): 16 s on 16 vCPUs (AMD EPYC)."]}}